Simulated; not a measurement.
{"formula": "LaFeRhGe2", "space_group": "I-4m2", "property": "Bader charges", "method": {"name": "r²SCAN, with Bader's analysis of the density", "program": "our DFT code", "known_error": "In our tests on over 100 crystals, our DFT code's and VASP's mean charges of an element differed by 0.01 e in the median, and by about 0.3 e at most, in perchlorates, where our DFT code's match a calculation with all the electrons."}, "notes": ["A Bader charge is not an oxidation state: in a salt it's usually smaller, and in an alloy it also counts how the atoms share the space.", "Our own script averages the atoms' charges, and gives any maximum of the density on a bond between two like atoms of a non-metal or metalloid to those atoms.", "Electrons between the atoms, as in an electride, count as an atom's unless the density has a maximum there.", "The remaining notes are on the crystal's structure and ground state.", "r²SCAN puts the magnetic metals Cr, Fe and Co too low in energy beside many of their compounds, so one that has been made can seem unstable, most of all where that element is among its competing phases.", "r²SCAN can give a metal moments that are too large, or that the real one lacks, and can choose the wrong order."], "caution": "The crystal's structure or ground state is in some doubt; see the notes after the results.", "values": {"mean_charges_e": {"La": 1.54, "Fe": 0.33, "Rh": -0.79, "Ge": -0.54}, "mean_basin_volumes_Å3": {"La": 21.4, "Fe": 13.5, "Rh": 19.8, "Ge": 19.2}}, "structure": {"cell": {"a": 4.187, "c": 10.605}, "sites": [["La", "2a", 0, 0, 0], ["Fe", "2c", 0, 0.5, 0.25], ["Rh", "2d", 0, 0.5, 0.75], ["Ge", "4e", 0, 0, 0.3732]], "relaxed_in": "r²SCAN", "starting_structure": "a calculated one, made by putting other elements into a structure from the Materials Project or the Crystallography Open Database and relaxing it with the learned potential PET-OMat"}, "ground_state": {"method": "r²SCAN", "program": "our DFT code", "energy_above_hull_meV_per_atom": 60, "magnetic_order": "antiferromagnetic"}, "notes_on_the_results": {"notes": ["The remaining notes are on the crystal's structure and ground state.", "In its magnetic order, a distortion strains the crystal by up to 0.3%, which is averaged out in the structure that is given."]}, "run_times": {"this_property": ["Our DFT code, r²SCAN single point with Bader charges (10 atoms, 560 k-points, spin-polarised): 85 s on 16 vCPUs (AMD EPYC)."]}}